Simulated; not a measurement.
{"formula": "Ti8VGe2", "space_group": "C2/m", "property": "plasma frequency and Fermi velocity", "method": {"name": "r²SCAN", "program": "The DFT code and BoltzTraP2 26.3.1", "known_error": "In our tests on 28 metals, its plasma frequencies missed the measured ones by 13% in the median and were mostly too high, most of all in the magnets Fe and FeSn, at 1.7 and 2.6 times the measured."}, "notes": ["BoltzTraP2 interpolated the bands from 2313 irreducible k-points. The sums over the Fermi surface are at 300 K, without spin–orbit coupling, averaged over magnetic domains. The plasma frequency is Drude's, unscreened. All electrons are taken to have one mean free path λ, which isn't calculated. Correlations that make electrons heavier are left out.", "These are the figures of the magnetic order that is given, and can change much with that order.", "The remaining notes are on the crystal's structure and ground state.", "A non-collinear magnetic order, of which none was calculated, may be lower.", "r²SCAN can give a metal moments that are too large, or that the real one lacks, and can choose the wrong order."], "caution": "The crystal's structure or ground state is in some doubt; see the notes after the results.", "values": {"plasma_frequency_eV": 1.38, "rms_fermi_velocity_1e5_m_per_s": 1.24, "resistivity_times_mean_free_path_1e-16_ohm_m2": 34.2, "lowest_plasma_frequency_eV": 1.23, "highest_plasma_frequency_eV": 1.58, "resistivity_times_mean_free_path_along_best_axis_1e-16_ohm_m2": 26.8, "resistivity_times_mean_free_path_along_worst_axis_1e-16_ohm_m2": 42.7}, "structure": {"cell": {"a": 15.315, "b": 3.781, "c": 6.948, "beta": 114.18}, "sites": [["Ti", "4i", 0.0825, 0, 0.4596], ["Ti", "4i", 0.1759, 0, 0.9268], ["Ti", "4i", 0.3333, 0, 0.7421], ["Ti", "4i", 0.4602, 0, 0.2163], ["V", "2a", 0, 0, 0], ["Ge", "4i", 0.3013, 0, 0.3272]], "relaxed_in": "r²SCAN", "starting_structure": "a calculated one from the Alexandria database"}, "ground_state": {"method": "r²SCAN", "program": "dft", "energy_above_hull_meV_per_atom": 97, "magnetic_order": "antiferromagnetic"}, "notes_on_the_results": {"notes": ["The plasma frequency is 1.58 eV along b, 1.32 at 25° from [101] and 1.23 at 19° from [10−1], with a root mean square of 1.38. On their own k-mesh, these sums have 0.80 states per eV and atom at the Fermi level.", "The resistivity times λ is 26.8 × 10⁻¹⁶ Ω m² along b, 37.1 at 25° from [101] and 42.7 at 19° from [10−1], with a harmonic mean of 34.2.", "The remaining notes are on the crystal's structure and ground state.", "In its magnetic order, a distortion strains the crystal by up to 0.5% and shifts atoms by up to 0.05 Å, which is averaged out in the structure that is given."]}, "run_times": {"this_property": ["r²SCAN single point with band energies, 13 runs (22 atoms, 256 k-points, spin-polarised): from 1.9 min (bands at 320 k-points) to 8.4 min (bands at 385 k-points) on 16 vCPUs, summing to 52 min.", "BoltzTraP2, band interpolation and Boltzmann transport, 4 runs (22 atoms, 26 bands): from 6 s (112 irreducible k-points) to 40 s (2,313 irreducible k-points) on 4 vCPUs (AMD EPYC), summing to 65 s.", "Together these used 14 vCPU-hours."]}}